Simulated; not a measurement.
{"formula": "TeO2", "space_group": "Pbca", "property": "point defect", "of": {"defect": "F on O's site", "site": ["O", "8c", 0.2137, 0.0808, 0.6666]}, "method": {"name": "DD-RSH-CAM supercell at one k-point, with the atoms held where r²SCAN+rVV10 left them after a search in PBEsol, and corrected for its size", "program": "VASP 6.6.1, with our DFT code for the band gap and the permittivities, and pydefect 0.10.1 for the correction", "known_error": "Seventeen donors' levels were 0.19 eV from measured ones on average, but the six deeper than 0.1 eV were 0.4 off and the worst 1.7."}, "notes": ["Charges from +1 to −1 were calculated, in a supercell of 96 atoms whose images lie 11.2 Å apart. There, at one mean-value k-point, away from Γ, VASP relaxed eleven defect structures with PBEsol, and then, with r²SCAN+rVV10, the best at each charge that the defect held. A relaxation stops, often at its first step in the second functional, once it is predicted to gain under 4 meV more in the first or 8 meV in the second, and that gain is counted. One that runs out of steps may have up to 50 meV left. The size correction (after Kumagai and Oba) uses a static permittivity of 8 to 23 by axis. Of two sites it is on the one that is lowest at a charge of +1, by 0.22 eV in PBEsol. Its other charges were started only there, and on another site its levels may differ.", "VASP then ran DD-RSH-CAM on four of the defect's structures and on the perfect cell, with the atoms held. Those are the states that were stable in r²SCAN or might become so, and the hybrid hasn't tested any other charge. The valence-band top is the perfect cell's highest level, moved by r²SCAN's step from its k-point to the true top, and the gap of 4.0 eV is DD-RSH-CAM's by our DFT code. These values leave out spin–orbit coupling, which narrows the ground state's gap by 0.07 eV. DD-RSH-CAM's share of exact exchange falls from 100% at short range to 21% at long range, which is the inverse of the crystal's electronic permittivity, and is half way between at 0.4 Å.", "Only the nearest neighbours are listed, so longer bonds may be left out.", "In our tests on nine oxides of Zn, Cd or main-group metals, DD-RSH-CAM's gap was always wider than the measured one, by 0.7 eV on average. So this gap may be too wide, and levels may lie nearer one edge or both than is given.", "The remaining notes are on the crystal's structure and ground state.", "A real form can lie above another if it is made at high pressure or temperature. DFT can also misrank two forms, as r²SCAN puts rutile above anatase, and hcp Co above bcc.", "The gap in r²SCAN+rVV10 is typically 20 to 30% too narrow, by our tests."], "caution": "Some of these results are doubtful; see the notes after them.", "structure": {"cell": {"a": 5.359, "b": 5.61, "c": 12.159}, "sites": [["Te", "8c", 0.0205, 0.123, 0.1177], ["O", "8c", 0.139, 0.1697, 0.9715], ["O", "8c", 0.2137, 0.0808, 0.6666]], "relaxed_in": "r²SCAN+rVV10", "starting_structure": "a measured one from the Crystallography Open Database"}, "values": {"host_band_gap_eV": 4.04, "stable_charges": [1, -1], "transition_levels": [{"charges": "+1/-1", "above_valence_band_eV": 3.21, "below_conduction_band_eV": 0.83}]}, "ground_state": {"method": "r²SCAN+rVV10", "program": "our DFT code", "energy_above_hull_meV_per_atom": 7, "magnetic_order": "none"}, "notes_on_the_results": {"notes": ["As the Fermi level rises through the gap, the defect's charge goes from +1 to −1. (+1/−1) lies 3.21 eV above the valence-band top and 0.83 eV below the conduction-band bottom. It takes more than one electron at once (negative U), and there the charge 0 lies 0.23 eV higher.", "Counting from the valence-band top, the study from r²SCAN+rVV10's energies, in HSE06's gap of 3.3 eV, has (+1/−1) at 2.52 eV. That puts (+1/−1) 0.77 eV below HSE06's conduction-band bottom.", "At a charge of +1, it has 2 Te at 2.10 to 2.32 Å, where O had 2 Te at 1.92 to 2.05 Å. At a charge of −1, it has 4 Te at 2.27 to 2.70 Å and 1 O at 2.53 Å, where O had 2 Te at 1.92 to 2.05 Å, and lies 1.3 Å off the site.", "At a charge of −1, DD-RSH-CAM leaves a force of 0.9 eV/Å, net of any in the perfect cell, on an atom, so that state might gain up to some tenths of an eV by relaxing.", "The remaining notes are on the crystal's structure and ground state.", "The crystal lies 7 meV per atom above another structure of this formula, a measured one (COD 1530871) in space group P4_32_12, whose strongest bonds, judged by their lengths, form a three-dimensional network."]}, "run_times": {"this_property": ["Our DFT code, r²SCAN DFPT permittivity and Born charges with their ground state (24 atoms, 48 k-points, further k-points of its own for the field's response): 36 s on 16 vCPUs (AMD EPYC).", "Our DFT code, RPA@r²SCAN dielectric matrix at one q-point with its ground state (24 atoms, 2 k-points, 1,525 empty bands, 150 eV screening cutoff): 47 s on 16 vCPUs (AMD EPYC).", "Our DFT code, DD-RSH-CAM single point (24 atoms, 24 k-points): 98 s on 16 vCPUs (AMD EPYC).", "Our DFT code, DD-RSH-CAM's screened stand-in single point with band energies (24 atoms, 24 k-points, bands at 1 k-point): 2.3 min on 16 vCPUs (AMD EPYC).", "Our DFT code, r²SCAN single point, 2 runs (24 atoms): 9 s (24 k-points) and 24 s (100 k-points) on 4 vCPUs (AMD EPYC).", "Our DFT code, r²SCAN single point with band energies (24 atoms, 24 k-points, bands at 70 k-points): 13 s on 16 vCPUs (AMD EPYC).", "Our DFT code, r²SCAN single point with band energies, 2 runs (24 atoms): 12 s (24 k-points, bands at 12 k-points) and 24 s (64 k-points, bands at 4 k-points) on 4 vCPUs (AMD EPYC).", "Our DFT code, HSE06 single point with band energies (24 atoms, 24 k-points, bands at 1 k-point): 91 s on 16 vCPUs (AMD EPYC).", "Our DFT code, r²SCAN DFPT Γ-point phonons, permittivity and Born charges with their ground state (24 atoms, 48 k-points, further k-points of its own for the field's response): 84 s on 16 vCPUs (AMD EPYC).", "pydefect, finite-size charge corrections, 16 runs: 2 to 4 s each on 4 vCPUs, summing to 46 s.", "Its runs, timed or not, include those on the perfect crystal, and the semilocal search for the defect's structures."]}}